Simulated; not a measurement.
{"title": "SbH₃(g) → SbH₂* + H*, at two bonded surface atoms (bare Ga and bare As) on GaAs(110)", "sort": "dissociative adsorption", "process": "epitaxy on GaAs from the vapour, or its doping, pretreatment or contamination", "equation": "SbH₃(g) → SbH₂* + H*", "surface": "GaAs(110): unreconstructed, and the face of cleavage rather than the usual one of growth. It is clean. The site is two bonded surface atoms (Ga and As), which are bare. In the equation, * marks a group on the surface.", "molecules": ["stibine"], "series": [{"series": "dissociative adsorption, as the reaction changes (crystal: GaAs; face: (110); cover of the other sites: none; at two bonded surface atoms (bare Ga and bare As))", "what_changes": "the reaction", "here": "SbH₃(g) → SbH₂* + H*"}, {"series": "dissociative adsorption, as the face changes (reaction: SbH₃(g) → SbH₂* + H*; crystal: GaAs; cover of the other sites: none)", "what_changes": "the face", "here": "(110), at two bonded surface atoms (bare Ga and bare As)"}, {"series": "dissociative adsorption, as the crystal changes (reaction: SbH₃(g) → SbH₂* + H*; face: (110); cover of the other sites: none; site: two bonded surface atoms)", "what_changes": "the crystal", "here": "GaAs, at two bonded surface atoms (bare Ga and bare As)"}], "method": {"slab": "The slab has 5 atomic layers, and was built at the bulk's r²SCAN+rVV10 lattice constants. Its lowest layer is held, as is the underside's ending of H. The top's reconstruction and cover were chosen, and weren't tested against others. For this record DFT relaxed all but the 24 held atoms of the slab's 72 (Ga₃₀As₃₀H₁₂), in a periodic cell of 11.98 by 11.30 Å at 90° (1.35 nm²) that is 25 Å high.", "dft": "Plane-wave PAW DFT in our DFT code, with a cutoff of 510 eV (around which the plane waves fade out), a 2×2 mesh of k-points shifted from Γ by 0.5 and 0.5 of a step, Gaussian smearing of 0.02 eV and a dipole correction. Each gas is one molecule in a box, at the same cutoff. Structures were converged on r²SCAN+rVV10's own forces, to 0.03 eV/Å unless a doubt says otherwise, by our optimiser, in which a learned potential only chooses the next point. Each energy is then a single point with a search for lower electronic states, magnetic ones included. The values in HSE06-D3(BJ), rev-vdW-DF2, RPBE and ωB97M-V are such single points on r²SCAN+rVV10's structures, and not those methods' own minima or saddles. RPBE has no dispersion term, so can put a state that dispersion binds, as it does a large adsorbed molecule, far too high.", "search": "Paths were searched with the potential PET-MAD (PET-MAD-S 1.6, learned from r²SCAN without spin), with D3(BJ) added. From 2 choices of reacting atoms it relaxed 106 poses with the bonds half made, tried to climb from 16 of them to saddles, and drove the bonds from 10 other starts, and found 14 paths, repeats included. The choices were of these sorts: SbH₂ goes to the Ga atom and H to the As atom; SbH₂ goes to the As atom and H to the Ga atom. 3 of the lowest paths were then tried in DFT. The record gives one that runs downhill from the gas if there is one, and otherwise the lowest, preferring those without side reactions. Each saddle has a negative curvature in DFT, and was followed down on both sides. A lower path, or another reaction altogether, may exist. Any barrier between the gas and the path's start wasn't searched for in DFT.", "zero_point_terms": "They are harmonic, from the vibrations of 10 atoms at and around the reacting bonds, with all the others held. Each is for r²SCAN+rVV10's own states, and needn't suit a method whose value is between others.", "warnings": "The optimiser's points go through the program's interface for dynamics, which can warn of a trajectory's energy whenever the search jumps to an unrelated structure. A real change of electronic state at a given structure shows against its single point, and is then listed as a doubt."}, "known_errors": ["This sort of step missed our check against measurements. Against 3 measured activation energies of hydrides' and HCl's sticking on Si(001) and Ge(001), with zero-point terms added and the lowest of our mechanisms for each, r²SCAN+rVV10 was off by 0.33 eV on average (98% of their mean size), and too low in each. On the same structures the error was 0.26 eV (77%) in HSE06-D3(BJ), 0.21 eV (62%) in rev-vdW-DF2, 0.19 eV (57%) in RPBE. An apparent activation energy of sticking is only a rough measure of the saddle's energy from the gas.", "In 94 random steps of this kind, a second search with two to four times the tries found a path more than 0.1 eV lower, or one with no barrier, in 6, where barriers averaged 1.0 eV. Six slower ones hadn't ended, and neither search can find a mechanism that wasn't among its routes.", "On our structures, mostly of non-metals, VASP's single points repeated 133 of r²SCAN+rVV10's barriers to 0.008 eV on average (1% of their mean size), and 159 reaction energies to 0.012 eV (1%). A finer k-mesh moved such values by under 0.01 eV on average (under 1%), and by 0.17 eV at most.", "Energies are electronic ones, extrapolated to no smearing, with no zero-point, thermal or entropy terms and no spin–orbit coupling. They hold for this slab and coverage, and the slab's size wasn't varied for this case."], "reacting_bonds": {"site_and_mechanism": "SbH₂ goes to the Ga atom and H to the As atom", "bonds_to_form": ["Sb73–Ga5", "H74–As2"], "bonds_to_break": ["Sb73–H74"]}, "outcome": "One saddle was found on the path.", "values": [{"quantity": "barrier", "definition": "The energy of the saddle less that of the adsorbed complex. The path itself starts 0.16 eV above the latter, and no barrier between those two was calculated.", "eV": {"r²SCAN+rVV10": 0.97, "HSE06-D3(BJ)": 1.04, "rev-vdW-DF2": 0.87, "RPBE": 0.91, "ωB97M-V": 1.29}, "agreement": "The slab's 4 methods with dispersion span 0.42 eV, or 43% of r²SCAN+rVV10's value.", "zero_point_term_to_add_eV": {"r²SCAN+rVV10": -0.08}}, {"quantity": "saddle's energy from the gas", "definition": "The energy of the saddle less that of the reactants apart. It's negative where the saddle lies below the gas's level.", "eV": {"r²SCAN+rVV10": 0.3, "HSE06-D3(BJ)": 0.15, "rev-vdW-DF2": 0.35, "RPBE": 0.88, "ωB97M-V": 0.59}, "agreement": "The slab's 4 methods with dispersion agree on the sign, and span 0.44 eV, or 147% of r²SCAN+rVV10's value. RPBE, without dispersion, has the same sign as r²SCAN+rVV10.", "zero_point_term_to_add_eV": {"r²SCAN+rVV10": -0.03}}, {"quantity": "reverse barrier", "definition": "The energy of the saddle less that of the path's end.", "eV": {"r²SCAN+rVV10": 0.7, "HSE06-D3(BJ)": 0.76, "rev-vdW-DF2": 0.66, "RPBE": 0.64, "ωB97M-V": 1.04}, "agreement": "The slab's 4 methods with dispersion span 0.38 eV, or 54% of r²SCAN+rVV10's value.", "zero_point_term_to_add_eV": {"r²SCAN+rVV10": -0.07}}, {"quantity": "adsorption energy", "definition": "The energy of the adsorbed complex less that of the reactants apart. It's negative where the gas binds, before it reacts. Only places near the reacting sites were searched.", "eV": {"r²SCAN+rVV10": -0.67, "HSE06-D3(BJ)": -0.9, "rev-vdW-DF2": -0.51, "RPBE": -0.02, "ωB97M-V": -0.69}, "agreement": "The slab's 4 methods with dispersion agree on the sign, and span 0.39 eV, or 58% of r²SCAN+rVV10's value.", "zero_point_term_to_add_eV": {"r²SCAN+rVV10": 0.05}}, {"quantity": "reaction energy", "definition": "The energy of the path's end less that of the reactants apart. It's negative where the step releases energy. The product is the minimum in which this path ends, and may not be the lowest.", "eV": {"r²SCAN+rVV10": -0.4, "HSE06-D3(BJ)": -0.62, "rev-vdW-DF2": -0.3, "RPBE": 0.24, "ωB97M-V": -0.44}, "agreement": "The slab's 4 methods with dispersion agree on the sign, and span 0.32 eV, or 80% of r²SCAN+rVV10's value. RPBE, without dispersion, has the opposite sign to r²SCAN+rVV10.", "zero_point_term_to_add_eV": {"r²SCAN+rVV10": 0.04}}, {"quantity": "reaction energy to the lowest product found", "definition": "The same equation's energy, to the lowest product of a separate search over sites and conformers, which a learned potential proposed and DFT relaxed. No path to that product was calculated. This case's series take this value. Its route or site, before it relaxed: SbH₂ goes to the As atom and H to the Ga atom. In it As2 is bonded to Ga4, Ga14, Ga5 and Sb73; Ga5 is bonded to H74, As3, As17 and As2; Sb73 is bonded to H76, H75 and As2; H74 is bonded to Ga5.", "eV": {"r²SCAN+rVV10": -1.04, "HSE06-D3(BJ)": -1.25, "rev-vdW-DF2": -0.88, "RPBE": -0.25, "ωB97M-V": -1.03}, "agreement": "The slab's 4 methods with dispersion agree on the sign, and span 0.37 eV, or 36% of r²SCAN+rVV10's value. RPBE, without dispersion, has the same sign as r²SCAN+rVV10."}], "rate_constants": {"about": "log₁₀ of rates in s⁻¹ over one saddle at one site, by harmonic transition-state theory. Each takes its method's energies, and r²SCAN+rVV10's quantum vibrations of the atoms that the zero-point terms cover, with those under 50 cm⁻¹ raised to that. The spread is that of the methods with dispersion. It isn't the whole error, since tunnelling, other paths, anharmonic motion and the other atoms' entropy are left out. None is given where a barrier is too low for the theory, or from a molecule that the method binds by under 3kT. They haven't been checked against measurements, and aren't rates of growth or etching.", "tables": [{"of": "From the gas over the saddle. It's for a free site and an ideal gas at 1 Torr, and holds while adsorbed molecules mostly desorb again. None is given where they would mostly fill the site.", "rates": [{"celsius": 400, "log10_per_second": {"r²SCAN+rVV10": -0.1, "HSE06-D3(BJ)": 1.1, "rev-vdW-DF2": -0.5, "RPBE": -4.4, "ωB97M-V": -2.3}, "spread_in_decades": 3.4}, {"celsius": 550, "log10_per_second": {"r²SCAN+rVV10": 0.5, "HSE06-D3(BJ)": 1.4, "rev-vdW-DF2": 0.1, "RPBE": -3.1, "ωB97M-V": -1.3}, "spread_in_decades": 2.7}, {"celsius": 700, "log10_per_second": {"r²SCAN+rVV10": 0.8, "HSE06-D3(BJ)": 1.7, "rev-vdW-DF2": 0.6, "RPBE": -2.2, "ωB97M-V": -0.7}, "spread_in_decades": 2.4}]}, {"of": "From the adsorbed complex over the saddle. The molecule can desorb instead, so this doesn't rank gases by how readily they react.", "rates": [{"celsius": 400, "log10_per_second": {"r²SCAN+rVV10": 5.9, "HSE06-D3(BJ)": 5.4, "rev-vdW-DF2": 6.7, "RPBE": null, "ωB97M-V": 3.5}, "spread_in_decades": 3.2}, {"celsius": 550, "log10_per_second": {"r²SCAN+rVV10": 7.2, "HSE06-D3(BJ)": 6.7, "rev-vdW-DF2": 7.8, "RPBE": null, "ωB97M-V": 5.2}, "spread_in_decades": 2.6}, {"celsius": 700, "log10_per_second": {"r²SCAN+rVV10": 8.1, "HSE06-D3(BJ)": 7.7, "rev-vdW-DF2": 8.6, "RPBE": null, "ωB97M-V": 6.4}, "spread_in_decades": 2.2}]}, {"of": "Backwards from the path's end over the saddle.", "rates": [{"celsius": 400, "log10_per_second": {"r²SCAN+rVV10": 7.8, "HSE06-D3(BJ)": 7.3, "rev-vdW-DF2": 8.1, "RPBE": 8.3, "ωB97M-V": 5.3}, "spread_in_decades": 2.8}, {"celsius": 550, "log10_per_second": {"r²SCAN+rVV10": 8.7, "HSE06-D3(BJ)": 8.3, "rev-vdW-DF2": 9.0, "RPBE": 9.1, "ωB97M-V": 6.6}, "spread_in_decades": 2.4}, {"celsius": 700, "log10_per_second": {"r²SCAN+rVV10": 9.3, "HSE06-D3(BJ)": 9.0, "rev-vdW-DF2": 9.6, "RPBE": 9.6, "ωB97M-V": 7.6}, "spread_in_decades": 2.0}]}]}, "states": {"about": "All of these are r²SCAN+rVV10's, unless a key names another method. An atom's number is its place in the cell, and a bonded neighbour is any atom within about 1.3 times the sum of the covalent radii, which at a saddle can be a mere contact. Energies count from the surface before the step, with any arriving gas far away. An imaginary wavenumber is from DFT's curvature along a direction that the optimiser's model gave, so its size is a lower limit. Stiff vibrations are the harmonic ones above 1300 cm⁻¹, of the atoms around the reacting bonds alone. A slab's gap and edges are those of the whole thin slab at its k-points, surface states and underside included, so they aren't the material's own. Those points omit Γ, so they can overstate even the slab's gap, and serve only to compare states. Where a molecule has no bound empty level, its LUMO is a state of its box. The dipole is the whole cell's, and is positive where its positive end is on top.", "in_order": [{"state": "the surface before the step", "is": "a minimum", "bonded_neighbours_Å": {"As2": "Ga5 2.42, Ga4 2.42, Ga14 2.47", "Ga5": "As17 2.41, As2 2.42, As3 2.42"}, "bader_charges_e": {"As2": -0.63, "Ga5": 0.68}, "gap_eV": {"r²SCAN+rVV10": 1.73, "HSE06-D3(BJ)": 2.11}, "band_edges_from_the_vacuum_eV": {"r²SCAN+rVV10": {"highest_filled": -5.48, "lowest_empty": -3.75}, "HSE06-D3(BJ)": {"highest_filled": -5.66, "lowest_empty": -3.54}}, "dipole_e_Å": -0.12}, {"state": "the arriving gas", "is": "a molecule of SbH₃", "lengths_Å": {"Sb73–H74": 1.71}, "stiff_vibrations_per_cm": [1952, 1958, 1958], "bonded_neighbours_Å": {"Sb73": "H76 1.71, H75 1.71, H74 1.71", "H74": "Sb73 1.71"}, "bader_charges_e": {"Sb73": 0.95, "H74": -0.32}, "homo_lumo_gap_eV": {"r²SCAN+rVV10": 6.06, "HSE06-D3(BJ)": 6.45}}, {"state": "the adsorbed complex", "is": "a minimum off the path, the lowest that was found with the gas whole, which may lie at another site", "energy_eV": -0.67, "lengths_Å": {"Sb73–H74": 1.7, "Sb73–Ga5": 2.84, "Sb73–As8": 3.79}, "stiff_vibrations_per_cm": [1965, 1989, 2007], "bonded_neighbours_Å": {"Ga5": "As17 2.42, As3 2.45, As2 2.45, Sb73 2.84", "As8": "Ga11 2.42, Ga10 2.42, Ga20 2.48", "Sb73": "H76 1.69, H74 1.70, H75 1.70, Ga5 2.84", "H74": "Sb73 1.70"}, "bader_charges_e": {"Ga5": 0.66, "As8": -0.69, "Sb73": 0.99, "H74": -0.27, "sum over the atoms from the gas": 0.15}, "gap_eV": {"r²SCAN+rVV10": 1.77, "HSE06-D3(BJ)": 2.16}, "dipole_e_Å": 0.16}, {"state": "the path's start", "is": "a minimum", "energy_eV": -0.51, "lengths_Å": {"Sb73–Ga5": 3.58, "H74–As2": 3.52, "Sb73–H74": 1.75}, "other_bonds_since_the_reactants": "Ga5–H74 formed"}, {"state": "the saddle", "is": "a saddle", "energy_eV": 0.3, "lengths_Å": {"Sb73–Ga5": 2.81, "H74–As2": 1.89, "Sb73–H74": 2.22}, "angles_deg": {"H74–Sb73–Ga5": 38, "Sb73–H74–As2": 165}, "imaginary_wavenumber_per_cm": 556, "stiff_vibrations_per_cm": [1903, 1914], "bonded_neighbours_Å": {"As2": "H74 1.89, Ga4 2.42, Ga14 2.47, Ga5 2.71", "Ga5": "H74 1.73, As17 2.41, As3 2.42, As2 2.71, Sb73 2.81", "Sb73": "H75 1.72, H76 1.72, Ga5 2.81", "H74": "Ga5 1.73, As2 1.89"}, "bader_charges_e": {"As2": -0.5, "Ga5": 0.67, "Sb73": 0.65, "H74": -0.22, "sum over the atoms from the gas": -0.18}, "gap_eV": {"r²SCAN+rVV10": 1.76, "HSE06-D3(BJ)": 2.13}, "dipole_e_Å": -0.07}, {"state": "the path's end", "is": "a minimum", "energy_eV": -0.4, "lengths_Å": {"Sb73–Ga5": 2.64, "H74–As2": 1.55, "Sb73–H74": 3.71}, "stiff_vibrations_per_cm": [1896, 1927, 1938], "bonded_neighbours_Å": {"As2": "H74 1.55, Ga4 2.42, Ga14 2.46, Ga5 3.07", "Ga5": "As3 2.42, As17 2.45, As2 3.07, Sb73 2.64", "Sb73": "H75 1.71, H76 1.72, Ga5 2.64", "H74": "As2 1.55"}, "bader_charges_e": {"As2": -0.19, "Ga5": 0.6, "Sb73": 0.59, "H74": -0.3, "sum over the atoms from the gas": -0.35}, "gap_eV": {"r²SCAN+rVV10": 1.8, "HSE06-D3(BJ)": 2.19}, "dipole_e_Å": -0.12, "other_bonds_since_the_reactants": "As2–Ga5 parted"}]}, "structures": {"about": "Positions in Å of the reacting groups and the atoms that hold them, with the vacuum along +z. The slab is periodic in its plane, so two bonded atoms may be printed a cell apart. The minima and saddles are r²SCAN+rVV10's.", "the path's start": "As2 3.99 1.15 15.49; As3 7.98 1.16 15.50; Ga4 2.00 2.33 14.83; Ga5 5.98 2.43 14.94; Ga14 3.99 -0.05 13.34; As17 5.99 4.16 13.23; Sb73 5.64 4.44 17.88; H74 6.03 3.92 16.25; H75 4.06 3.80 17.72; H76 6.20 2.94 18.49", "the saddle": "As2 3.94 1.08 15.49; As3 7.99 1.11 15.52; Ga4 1.96 2.30 14.84; Ga5 6.14 2.61 15.07; Ga14 4.01 -0.03 13.29; As17 5.98 4.16 13.24; Sb73 5.89 4.05 17.47; H74 4.82 2.61 16.18; H75 4.20 4.03 17.73; H76 6.08 2.61 18.38", "the path's end": "As2 3.92 1.17 15.40; As3 7.99 1.15 15.51; Ga4 1.87 2.32 14.81; Ga5 6.39 2.97 15.37; Ga14 3.95 -0.10 13.28; As17 6.03 4.17 13.26; Sb73 5.73 4.18 17.63; H74 4.66 2.28 14.62; H75 4.08 3.79 17.35; H76 5.96 2.67 18.42"}, "run_times": ["relaxations with the learned potential PET-MAD and D3(BJ) (72 atoms): 32 s on 8 vCPUs (AMD EPYC).", "search for the step's paths with the learned potential PET-MAD and D3(BJ) (76 atoms): 1,251 s on 16 vCPUs (AMD EPYC).", "r²SCAN+rVV10 relaxation in our DFT code, with the learned potential PET-MAD choosing the steps, 7 runs (72 to 76 atoms): 54 to 194 s each on 16 vCPUs (AMD EPYC, Intel Xeon).", "r²SCAN+rVV10 single point in our DFT code, with a search for lower electronic states, 10 runs (72 to 76 atoms): 107 to 518 s each on 16 vCPUs (AMD EPYC, AMD EPYC 9755, Intel Xeon, Intel Xeon 6975P-C).", "r²SCAN+rVV10 relaxation of a molecule in our DFT code, with the learned potential PET-MAD choosing the steps (4 atoms): 17 s on 8 vCPUs (AMD EPYC).", "r²SCAN+rVV10 single point of a molecule in our DFT code, with a search for lower electronic states (4 atoms): 16 s on 8 vCPUs (AMD EPYC).", "r²SCAN+rVV10 search for saddles and their ends in our DFT code, with the learned potential PET-MAD choosing the steps (76 atoms): 1,070 s on 16 vCPUs (Intel Xeon).", "rev-vdW-DF2 single point of a molecule in our DFT code, with a search for lower electronic states (4 atoms): 13 s on 8 vCPUs (AMD EPYC).", "RPBE single point of a molecule in our DFT code, with a search for lower electronic states (4 atoms): 8 s on 8 vCPUs (AMD EPYC).", "HSE06-D3(BJ) single point of a molecule in our DFT code, with a search for lower electronic states (4 atoms): 15 s on 8 vCPUs (AMD EPYC).", "ωB97M-V single point of a molecule in our DFT code, with a search for lower electronic states (4 atoms): 74 s on 8 vCPUs (Intel Xeon).", "rev-vdW-DF2 single point in our DFT code, with a search for lower electronic states, 2 runs (72 to 76 atoms): 115 to 141 s each on 16 vCPUs (AMD EPYC 9755, Intel Xeon).", "RPBE single point in our DFT code, with a search for lower electronic states, 2 runs (72 to 76 atoms): 56 to 195 s each on 16 vCPUs (AMD EPYC, Intel Xeon).", "HSE06-D3(BJ) single point in our DFT code, with a search for lower electronic states (72 atoms): 862 s on 16 vCPUs (Intel Xeon).", "ωB97M-V single point in our DFT code, with a search for lower electronic states (72 atoms): 2,926 s on 16 vCPUs (AMD EPYC).", "rev-vdW-DF2 single points on 3 structures in our DFT code, with a search for lower electronic states (76 atoms): 278 s on 16 vCPUs (Intel Xeon).", "RPBE single points on 3 structures in our DFT code, with a search for lower electronic states (76 atoms): 410 s on 16 vCPUs (Intel Xeon).", "HSE06-D3(BJ) single points on 3 structures in our DFT code, with a search for lower electronic states (76 atoms): 61 s on one H100.", "ωB97M-V single points on 3 structures in our DFT code, with a search for lower electronic states (76 atoms): 160 s on one H100.", "r²SCAN+rVV10 force constants by finite differences in our DFT code, 4 runs (72 to 76 atoms): 800 to 1,831 s each on 16 vCPUs (Intel Xeon).", "r²SCAN+rVV10 force constants by finite differences in our DFT code (4 atoms): 52 s on 8 vCPUs (AMD EPYC).", "search for the lowest product with the learned potential PET-MAD and D3(BJ) (76 atoms): 225 s on 16 vCPUs (AMD EPYC).", "HSE06-D3(BJ) single point in our DFT code, with a search for lower electronic states (76 atoms): 23 s on one H100.", "ωB97M-V single point in our DFT code, with a search for lower electronic states (76 atoms): 61 s on one H100."]}